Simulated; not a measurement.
{"formula": "Lu5GaS9", "space_group": "P-1", "property": "point defect", "of": {"defect": "Lu vacancy", "site": ["Lu", "2i", 0.2486, 0.4896, 0.0101]}, "method": {"name": "HSE06 supercell at one k-point, with the atoms held where r²SCAN left them after a search in PBEsol, and corrected for its size", "program": "VASP 6.6.1, with our DFT code for the band gap and the permittivities, and pydefect 0.10.1 for the correction", "known_error": "This sort of defect wasn't checked systematically, but donors' levels deeper than 0.1 eV were 0.3 eV from measured ones on average, and anion vacancies' 0.5 eV; it binds localised holes less deeply than our study in r²SCAN, by up to 2 eV in the widest gaps."}, "notes": ["VASP then ran HSE06 on six of the defect's structures and on the perfect cell, with the atoms held. Those are the states that were stable in r²SCAN or might become so, and the hybrid hasn't tested any other charge. The valence-band top is the perfect cell's highest level, moved by r²SCAN's step from its k-point to the true top, and the gap of 2.8 eV is HSE06's by our DFT code.", "At a charge of −1 or above, the vacancy's holes can bond the anions around it in many ways. So further starting structures brought those anions together, or moved one towards the empty site. The most promising new structures, if any, were also relaxed in r²SCAN, and count where it finds them clearly lower. A still lower one isn't ruled out.", "Only the nearest neighbours are listed, so longer bonds may be left out.", "The remaining notes are on the crystal's structure and ground state.", "The gap in r²SCAN is typically 20 to 30% too narrow, by our tests."], "caution": "Some of these results are doubtful; see the notes after them.", "structure": {"cell": {"a": 7.745, "b": 10.045, "c": 10.147, "alpha": 106.29, "beta": 100.27, "gamma": 101.86}, "sites": [["Lu", "2i", 0.0358, 0.1891, 0.4565], ["Lu", "2i", 0.1375, 0.8537, 0.2227], ["Lu", "2i", 0.2486, 0.4896, 0.0101], ["Lu", "2i", 0.3097, 0.8218, 0.8782], ["Lu", "2i", 0.361, 0.1575, 0.7668], ["Ga", "2i", 0.3772, 0.5978, 0.4747], ["S", "2i", 0.0484, 0.6678, 0.9572], ["S", "2i", 0.0869, 0.9819, 0.8147], ["S", "2i", 0.1396, 0.3217, 0.7359], ["S", "2i", 0.1884, 0.6634, 0.6097], ["S", "2i", 0.2324, 0.0038, 0.4942], ["S", "2i", 0.3258, 0.3508, 0.3996], ["S", "2i", 0.3493, 0.6766, 0.2794], ["S", "2i", 0.418, 0.9923, 0.1545], ["S", "2i", 0.4801, 0.3338, 0.0393]], "relaxed_in": "r²SCAN", "starting_structure": "a measured one from the Crystallography Open Database"}, "values": {"host_band_gap_eV": 2.76, "stable_charges": [1, -3], "further_charges_may_be_stable": true, "transition_levels": [{"charges": "+1/-3", "above_valence_band_eV": 1.12, "below_conduction_band_eV": 1.64}]}, "ground_state": {"method": "r²SCAN", "program": "our DFT code", "energy_above_hull_meV_per_atom": 0, "magnetic_order": "none"}, "notes_on_the_results": {"notes": ["Charges from +1 to −3 were calculated, in a supercell of 60 atoms whose images lie 11.4 Å apart. There, at one mean-value k-point, away from Γ, VASP relaxed 48 defect structures with PBEsol, and then, with r²SCAN, the best at each charge that the defect held. A relaxation stops, often at its first step in the second functional, once it is predicted to gain under 4 meV more in the first or 8 meV in the second, and that gain is counted. One that runs out of steps may have up to 50 meV left. The size correction (after Kumagai and Oba) uses a static permittivity of 12.2 to 13.5 by axis. Of three sites it is on the one that is lowest at a charge of −3, by 0.24 and 0.54 eV in PBEsol. Its other charges were started only there, and on another site its levels may differ. Of the five sites that Lu has, only three were calculated.", "As the Fermi level rises through the gap, the defect's charge goes from +1 to −3. (+1/−3) lies 1.12 eV above the valence-band top and 1.64 eV below the conduction-band bottom. It takes more than one electron at once (negative U), and there the charge 0 lies 0.46 eV higher, −1 lies 0.00 eV higher and −2 lies 0.19 eV higher.", "Counting from the valence-band top, the study from r²SCAN's energies, in the same gap, has (+1/−2) at 0.94 eV; (−2/−3) at 1.16 eV. That study's energy at a charge of −2 isn't plain r²SCAN's, whose self-interaction tends to spread a carrier. The trapped hole's energy is taken from its orbital, as calculated in the same structure without that carrier.", "At a charge of −3, its 6 nearest S (at first 2.64 to 2.71 Å away) move by up to 0.3 Å outwards. At a charge of +1, one S atom nearby moves 2.1 Å towards the site, and then has 2 S at 2.12 Å.", "With self-interaction taken out, the study in r²SCAN traps a hole 1.16 eV from the valence-band top, at a charge of −2. Methods can differ by half an eV or more on such a carrier, even on one structure.", "The study in r²SCAN has these doubts, which the hybrid hasn't tested. With the Fermi level at the valence-band top, Ga on Lu's site and a distant vacancy of Ga together cost 2.2 eV less, so there this vacancy may turn into such a pair.", "HSE06 often makes so wide a gap too narrow, by a few tenths of an eV or, in the widest, by over 2 eV, so levels may lie further from one edge or both than is given, and one just inside the true gap may be missed."]}, "run_times": {"this_property": ["Our DFT code, r²SCAN single point (30 atoms, 12 k-points): 46 s on 4 vCPUs (Intel Xeon).", "Our DFT code, HSE06 single point (30 atoms, 12 k-points): 3.4 min on 32 vCPUs (Intel Xeon).", "Our DFT code, r²SCAN single point with band energies (30 atoms, 36 k-points, bands at 4 k-points): 12 s on 16 vCPUs (AMD EPYC).", "Our DFT code, r²SCAN DFPT Γ-point phonons, permittivity and Born charges with their ground state (30 atoms, 36 k-points, further k-points of its own for the field's response): 5.4 min on 16 vCPUs (AMD EPYC).", "pydefect, finite-size charge corrections, 62 runs: 2 to 4 s each on 4 vCPUs, summing to 2.5 min.", "Its runs, timed or not, include those on the perfect crystal, and the semilocal search for the defect's structures."]}}